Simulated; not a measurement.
{"formula": "Cd4OF6", "space_group": "P4_2/nmc", "property": "electronic permittivity and Born charges", "method": {"name": "HSE06 perturbation theory, with the ions held, on the structure from r²SCAN", "program": "dft", "known_error": "In our tests of HSE06 on 19 crystals without moments, the electronic permittivity was typically 2% from the measured one, and at worst 35% too low."}, "notes": ["The indices and the reflectance, at normal incidence, hold well below the gap and above the vibrations, and the polarisability is by Clausius and Mossotti's relation. A single permittivity is a mean over directions, and the single index and the reflectance follow from the mean electronic permittivity. The principal indices are listed lowest first, and the birefringence is their spread.", "Tensors have x along a and y in the plane of a and b, and a Born tensor is that of the atom at its site's listed position, with a row for each direction of the field. An element's sites are numbered in the structure's order.", "The structure's stability wasn't tested in HSE06.", "The remaining notes are on the crystal's structure and ground state.", "The gap of an oxide of Zn, Cd, In or tetravalent Sn in r²SCAN is often half the real one."], "caution": "The crystal's structure or ground state is in some doubt; see the notes after the results.", "values": {"electronic_permittivity": 2.72, "refractive_index": 1.65, "principal_refractive_indices": [1.64, 1.655, 1.655], "birefringence": 0.015, "reflectance_below_the_gap": 0.06, "electronic_polarisability_Å3_per_formula_unit": 13.3, "electronic_permittivity_tensor": [[2.74, 0, 0], [0, 2.74, 0], [0, 0, 2.69]], "born_charges_e": [{"site": "Cd", "mean": 2.36, "tensor": [[2.34, 0, 0], [0, 2.41, -0.25], [0, -0.21, 2.34]]}, {"site": "O", "mean": -1.76, "tensor": [[-1.89, 0, 0], [0, -1.89, 0], [0, 0, -1.5]]}, {"site": "F1", "mean": -1.25, "tensor": [[-1.26, 0, 0], [0, -1.25, 0], [0, 0, -1.23]]}, {"site": "F2", "mean": -1.3, "tensor": [[-1.28, 0.1, 0.12], [0.1, -1.28, 0.12], [0.14, 0.14, -1.35]]}]}, "structure": {"origin_choice": 2, "cell": {"a": 7.508, "c": 5.411}, "sites": [["Cd", "8g", 0.25, 0.002, 0.053], ["O", "2a", 0.75, 0.25, 0.75], ["F", "4d", 0.25, 0.25, 0.3232], ["F", "8f", 0.5372, 0.4628, 0.25]], "relaxed_in": "r²SCAN", "starting_structure": "a measured one from the Crystallography Open Database"}, "ground_state": {"method": "r²SCAN", "program": "dft", "energy_above_hull_meV_per_atom": 0, "magnetic_order": "none"}, "notes_on_the_results": {"notes": ["The remaining notes are on the crystal's structure and ground state.", "Learned potentials relaxed some other structures of this formula and put them higher, and DFT didn't calculate them, so one may still be lower."]}, "run_times": {"this_property": ["HSE06 single point (22 atoms, 16 k-points): 25 s on 16 vCPUs (Intel Xeon).", "HSE06 DFPT permittivity and Born charges with their ground state (22 atoms, 16 k-points, further k-points of its own for the field's response): 2.8 min on 16 vCPUs (Intel Xeon).", "Together these used 51 vCPU-minutes."]}}